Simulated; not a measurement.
{"film": "Ir", "face": "Ir(111)", "precursor": "Ir(CH2CHCH2)3", "co_reactants": ["HI", "H2"], "about": "A calculated cycle of thermal atomic layer deposition (ALD), in growth on one face of the film itself, so it says nothing of nucleation on another material. Its values are calculated, and use a measurement only where they say so. The precursor and the process may never have been tried, and volatility wasn't calculated. * marks an adsorbed species, (g) a gas and (s) a solid. Formulas show which atoms are joined, and no multiple bonds.", "caveat": "In rev-vdW-DF2's tests of this slab with Cl, CO and an adatom, a finer k-mesh than the energies' moved an energy of adsorption by up to 0.02 eV (1.0%), a wider cell (where the site was the same) by 0.05 eV (2.3%), and more held layers by 0.06 eV (2.9%), where the percentages are of those energies' mean size.", "series": ["Thermal ALD on Ir(111) with HI and then H2, in which the metal's precursor changes", "Thermal ALD on Ir(111) from Ir(CH2CHCH2)3, in which the co-reactant changes", "Thermal ALD from Ir(CH2CHCH2)3 and HI and then H2, in which the film or its face changes"], "conditions": "Ir(CH2CHCH2)3 at 10 Pa for 2 s, then HI at 100 Pa for 10 s, then H2 at 100 Pa for 10 s, each followed by 5 s in vacuum.", "method": {"slab": "The slab was cut from the crystal at rev-vdW-DF2's lattice (a = 3.859 Å), and is 11.1 Å thick, with its lowest 67% of atoms held.", "dft": "Plane-wave PAW DFT in our DFT code. Each adsorbed fragment and each step was calculated alone on a slab about 11 to 14 Å wide. Learned potentials proposed poses and paths, and rev-vdW-DF2 gave the structures and the adsorbates' harmonic vibrations. r²SCAN+rVV10, optB88-vdW and RPBE are single points on those. optB88-vdW is close kin to rev-vdW-DF2, so their agreement shows little. RPBE has no dispersion, and can leave a molecule unbound on those structures, which acts as a false barrier to its landing, so its kinetics means little for bulky precursors.", "network": "The steps were listed by rule: the loss of each ligand, the scissions of small fragments, chosen transfers of H and of ligands, and the ways to volatile products. A step outside that list may be faster. A metal complex or silane that any of our cycles doses is taken only in the pose in which it lands, even where a step makes it on the face. Some have a form that is lower by 0.2 to about 2 eV, so such a step can be far too slow. A larger ligand breaks down only by the one or two routes that a rough search with the learned potential PET-MAD found easiest, and takes H in one order. That choice matters: for one Ru precursor, adding other cycles' carbon fragments cut the growth 7 to 600 times, and the precursor's own deposition thousands of times.", "rates": "Harmonic transition-state theory, on the adsorbates' own modes less a saddle's lowest, with those under 50 cm⁻¹ raised to that, and ideal gases with their full entropy. There's no tunnelling, and equivalent paths count once. Diffusion and a molecule's landing in its adsorbed state are assumed to have no barrier. An atom joins or leaves a solid, with no barrier, as a bare adatom. On a flat face a lone one usually lies well above the solid, so the last ligand may leave more easily at a real step or island. A metal atom can also do so with one of the face's O, as at a kink, and in a further run with one halogen. Either can give etching, which may or may not be real. Where DFT's layers of a compound film's own elements, or of Al or Zn, gather into islands, atoms also pass straight between those and the solids, which can speed etching as well as growth, though a step's values are a lone adatom's. Other atoms first have to leave theirs.", "simulation": "Our own mean-field rate equations, with 15 sites a nm² and nothing fitted to measurements, ran from the clean face for up to 100 cycles. Residues can go on building up for thousands, so even a growth that isn't marked as still changing may later fall, or stop. By-products never return, one with a metal, Si or B but no C or H leaves no faster than its vapour pressure in that functional allows (where it isn't also a reactant, and the calculated solids and 100 Pa of O2 can make it up; RPBE's is often many powers of ten above the others', and can give false etching), and the face keeps its structure. In a cycle, residues stay on top and block the face, and a solid that their chemical potentials favour is only noted. The precursor was also run by itself, on the steps that all its cycles on this face share, and once more with its metal's carbides, nitrides, oxides and phosphides free to grow and one atomic layer of the film within reach. Any carbon of its own can also become graphite, with no barrier, in a third such run, and in no other. In those three its own O, and its N except on a nitride, are crowded as its other fragments are. No other solid has a surface of its own, so the model can miss the growth of an oxide that ends a real window. The cycles ended sooner only where they repeated exactly, or were very slow to integrate. Any others are marked as still changing if their deposit varied by over 5% plus 0.005 atoms a nm² in the last 30, unless they swing. A swing's mean can depend on the time steps. Bare foreign adatoms that are under 1e-20 a site name no solid, unless the face also holds islands of them, or bare carbon chains.", "crowding": "A fragment's binding weakens as in DFT's layers of it, or of one with the same two or more atoms other than H, and steeply beyond the densest, which a small cell can make too sharp for a large ligand. Any other, and NH3, is raised by the layer's spreading pressure times its van der Waals footprint, and if it's volatile by at most its binding. Any attraction in DFT's layers is left out, unless single atoms gather into islands. A gas with a calculated vapour pressure counts as volatile above 1e-4 Pa, a sharp switch that can itself start or stop the growth. Only this cycle's own layers lend their curves, so another cycle on this face may crowd the same fragment differently. A molecule that may lie on top of the layer takes almost no room, so one that evaporates slowly can pile up past a layer. A metal complex's saddle is raised as its reactants are, and any other by the mean of its two sides. There are no hydrogen bonds between unlike species, so NH3 and H2O are hindered too much. In 5678 of our rev-vdW-DF2 calculations of a fragment or a saddle in a layer of another, made after this rule was chosen, the mean rise was 0.52 eV, and 0.80 eV by this rule, whose mean error was 0.50 eV (77% of the rises' mean size). 40% of those layers were of O, CO, Cl or F, and 75% on pure metals. A full layer can jam, since a step's products need their whole size in it, which can give a false lack of growth. Growth can be very sensitive to those sizes: making one residue 7% smaller cut one cycle's a hundredfold, and giving fragments that differ only in H their own sizes, in place of one, moved some onsets by over 200 K, in several functionals alike. The model also assumes that H crowds only H, that bare metal atoms crowd only each other, that a co-reactant's own O, N, halogen, Si, B, Al or Zn species crowd only each other (but for O beside a halide or oxide precursor), and that all the rest crowd each other. In DFT's layers those groups do crowd each other. The assumption stands in for a real layer's defects and for reactions on top of it, so the groups' amounts can add up to more than a real face holds. One further run has a single group. Where a layer was calculated in two cells, and its lone fragment binds more strongly in the wider one than in the narrower, that gain is left out, as is any smaller repulsion."}, "checks_against_measurements": ["This model missed our pass mark against published processes (70% of each outcome right, and temperatures within 50 K, better than guessing their median and 75% in order). So did an earlier version, whose cases guided its changes. It ran at its own doses, on flat faces, and is fitted to no case, but wasn't built blind to any. Growth counted, self-limited or not, at any temperature that the paper tried, unless one foreign solid stayed favoured. The figures are rev-vdW-DF2's. Its new cases are too few for a pass. Of 6 processes that grew the metal, it grew it in 3, but all of those are just old cases with one more dose. In 6 that grew an oxide or a nitride, it grew no metal, but nothing else either. For 7 precursors, its temperatures of decomposition were a mean 219 K from the published ones (42% of the absolute temperature; +162 K with its sign), or 120 K (23%; +40 K) if their carbon can become graphite, against 85 K for guessing their median. Many of the published ones are only upper bounds, and one is disputed. On the old cases, which are no test of the changes, it grew the metal in 19 of the 24 that did (RPBE in 4, and rev-vdW-DF2 in 2 if every adsorbate crowds every other), and wrongly in 3 of the 11 that didn't. It was off by 78 K (16%; +58 K) in 18 lowest reported temperatures of growth, against 47 K for guessing, and by 267 K (50%; +255 K) in 8 of decomposition, or 126 K (24%; +37 K) with graphite, against 86 K. Temperatures outside 50 to 650 °C count as those ends, and without graphite 9 of the 15 precursors didn't decompose below 650 °C. Most of the processes that grew the metal burn the ligands of Ru, Rh or Ir, and none confirms the model's growth from a chloride, or of a silicide or an aluminide.", "Against the tabulated enthalpies of 26 whole reactions of 12 precursors (halides, carbonyls and RuO₄), for each molecule of precursor, the mean absolute error was 1.57 eV (47% of the mean size) in rev-vdW-DF2, 1.59 (47%) in r²SCAN+rVV10, 1.94 (57%) in optB88-vdW and 1.76 (52%) in RPBE. Every one was too far uphill in every method, so the methods' spread doesn't show this error. VASP repeated three of them in all but RPBE, and was a further 0.05 to 0.36 eV uphill (2% to 13% of the error). In rev-vdW-DF2, 93 differences between them of over 0.3 eV (5.1 on average) were 15% off, and 95% had the right sign. So rev-vdW-DF2 missed our pass mark (0.5 eV and 15%). For 3 that burn two precursors' ligands, the mean absolute error was 5.53 eV (8.9% of the mean size) in rev-vdW-DF2, 4.46 (7.1%) in r²SCAN+rVV10, 5.67 (9.1%) in optB88-vdW and 4.88 (7.8%) in RPBE. So rev-vdW-DF2 missed our pass mark (the same).", "Against 15 barriers of small molecules on Ru, Rh, Ir and NiAl, derived from measurements (three are those of functionals that match molecular beams, one of them RPBE), the mean absolute error was 0.41 eV (46% of the mean size) in rev-vdW-DF2, 0.50 (55%) in r²SCAN+rVV10, 0.35 (39%) in optB88-vdW and 0.16 (18%) in RPBE. On average rev-vdW-DF2 put the 7 from the gas 0.56 eV (77%) too low, the 5 splittings on the surface 0.29 eV (31%) too low and the 3 recombinations 0.28 eV (22%) too high. In rev-vdW-DF2, 29 differences between them of over 0.2 eV (0.87 on average) were 58% off, and 86% had the right sign. So rev-vdW-DF2 missed our pass mark (0.2 eV and 25%, with differences under 50% off and 85% right in sign). RPBE met it. Trends between faces are barely tested. No measured case had a halogen, a precursor or a large ligand, or was on Mo or a silicide.", "Against 9 binding energies of H, O and small molecules on Ru, Rh and Ir, derived from measurements, the mean absolute error was 0.33 eV (29% of the mean size) in rev-vdW-DF2, 0.49 (43%) in r²SCAN+rVV10, 0.33 (29%) in optB88-vdW and 0.29 (25%) in RPBE. In rev-vdW-DF2, all of them were too strong. RPBE's error is mostly that of NH₃ and two alkanes, which it binds too weakly or not at all. In rev-vdW-DF2, 7 differences between them of over 0.2 eV (0.61 on average) were 25% off, and 100% had the right sign. So rev-vdW-DF2 missed our pass mark (0.2 eV and 25%, with differences under 50% off and 85% right in sign). Trends between faces are barely tested. No measured case had a halogen, a precursor or a large ligand, or was on Mo or a compound."], "this_network": {"fragments": 43, "steps": {"with a saddle": 55, "with an estimated top": 4, "dropped, since a fragment of theirs falls apart by itself": 2}, "layers": 8}, "how_steps_are_given": "Each functional's list is the reaction energy and the barrier (electronic, in eV), and log10 of the rate constant per second at 200, 300 and 400 °C. All are for the bare face, and count from reactants that lie apart, so crowding changes them. A rate is the constant times each reactant's coverage, and a landing's is for one site at its dose's pressure. The bonds and the prefactor are rev-vdW-DF2's, and the prefactor goes with the electronic barrier at 300 °C. The lists of fastest steps rank only scissions, chosen transfers and desorption, and not additions or most other reverse steps, which may be faster.", "cycle": {"simulation": "rev-vdW-DF2's at 250 °C", "outcome": "self-limited growth, with solid C favoured", "its last cycle's balance for each Ir atom, to two figures, without traces but with side reactions, which an endless supply of gas can make huge": "Ir(CH2CHCH2)3(g) + 160000 HI(g) → Ir(s) + 2.1 C2H4(g) + 80000 H2(g) + 80000 I2(g) + 4.8 CH4(g) + 0.12 I(g)", "doubt": "For its gases to leave at 250 °C, the model's crowding has to weaken their binding: I2's by at least 2.2 eV. On a real face they may stay, or react in another way.", "route": "One closed route along that cycle's net flows, for one unit of Ir. Others run beside it, so its net reaction needn't be the balance. On balance this route takes up no HI.", "net": {"reaction": "Ir(CH2CHCH2)3(g) + 9/2 H2(g) → Ir(s) + 3 C2H4(g) + 3 CH4(g)", "electronic energy, and free energy at 200, 300 and 400 °C with each gas at 1 bar, in eV": {"rev-vdW-DF2": [-3.7, -4.07, -4.25, -4.42], "r²SCAN+rVV10": [-3.98, -4.35, -4.54, -4.7], "optB88-vdW": [-3.74, -4.11, -4.3, -4.47], "RPBE": [-4.48, -4.85, -5.04, -5.2]}, "agreement": "The functionals agree on the sign at 300 °C, where they differ by up to 0.79 eV, or 17% of its mean size.", "by_other_methods": {"about": "Enthalpy at 298 K, partly from measurement. The gases and the solid's free atoms are in each method, in Gaussians, with rev-vdW-DF2's vibrations. The atoms condense by their elements' measured enthalpies of sublimation (CRC Handbook, 2000), and a compound forms from its elements in rev-vdW-DF2. It has no spin–orbit coupling, whose lowering of a heavy atom would put deposition further downhill. No rate or simulation uses it. Against the tabulated enthalpies of 12 reductions of gaseous halides and oxides by H₂, the mean absolute error was 0.46 eV (20% of the mean size) in ωB97M-V, 0.55 (23%) in ωB97M(2) and 0.35 (15%) in CCSD(T). So ωB97M-V missed our pass mark (0.5 eV and 15%). On the 26 reactions by which the slabs' methods were checked, the mean absolute error was 0.72 eV (21% of the mean size) in ωB97M-V, 0.85 (25%) in ωB97M(2) and 0.32 (9.4%) in CCSD(T). On the 3 that burn ligands, the mean absolute error was 1.68 eV (2.7% of the mean size) in ωB97M-V, 1.68 (2.7%) in ωB97M(2) and 0.32 (2.1%) in CCSD(T) (on the 1 that gave a value). No scored case had Rh or Ir.", "enthalpy_at_25_°C_eV": {"CCSD(T)": -3.12, "ωB97M-V": -3.43, "ωB97M(2)": -2.58}}}, "doses": [{"dose": "Ir(CH2CHCH2)3", "sum": "Ir(CH2CHCH2)3(g) → Ir(s) + 3 CHCHC* + 9/2 H2(g)", "steps": [{"step": "Ir(CH2CHCH2)3(g) → Ir(CH2CHCH2)3*", "rev-vdW-DF2": [-1.47, 0.0, 3.7, 3.6, 3.6], "r²SCAN+rVV10": [-1.8, 0.0, 3.7, 3.6, 3.6], "optB88-vdW": [-1.54, 0.0, 3.7, 3.6, 3.6], "RPBE": [0.05, 0.05, -2.1, -1.9, -1.8]}, {"step": "Ir(CH2CHCH2)3* → Ir(CH2CHCH2)2* + CH2CHCH2*", "note": "Its top isn't a converged saddle, but is held where a learned potential's was.", "rev-vdW-DF2": [-3.04, 0.26, 10.5, 10.9, 11.2], "r²SCAN+rVV10": [-3.44, 0.1, 12.3, 12.3, 12.4], "optB88-vdW": [-2.91, 0.38, 9.3, 9.9, 10.3], "RPBE": [-2.09, 1.09, 1.7, 3.6, 5.0], "log10_prefactor": 13.2}, {"step": "Ir(CH2CHCH2)2* → Ir(CH2CHCH2)(CH2CHCH)* + H*", "rev-vdW-DF2": [-0.34, 0.4, 9.6, 10.1, 10.5], "r²SCAN+rVV10": [-0.47, 0.34, 10.3, 10.7, 11.0], "optB88-vdW": [-0.29, 0.51, 8.4, 9.2, 9.7], "RPBE": [-0.25, 0.5, 8.5, 9.2, 9.8], "bonds_at_the_saddle": "C–H 1.48 Å", "log10_prefactor": 13.7}, {"step": "Ir(CH2CHCH2)(CH2CHCH)* → Ir(CH2CHCH2)* + CH2CHCH*", "rev-vdW-DF2": [0.07, 0.47, 8.6, 9.5, 10.1], "r²SCAN+rVV10": [0.1, 0.56, 7.7, 8.7, 9.5], "optB88-vdW": [0.12, 0.48, 8.5, 9.4, 10.1], "RPBE": [-0.21, 0.3, 10.5, 11.1, 11.5], "bonds_at_the_saddle": "Ir–C 2.75 Å", "log10_prefactor": 13.7}, {"step": "Ir(CH2CHCH2)* → Ir(CH2CCH2)* + H*", "rev-vdW-DF2": [0.36, 0.97, 3.1, 4.7, 5.8], "r²SCAN+rVV10": [0.31, 0.95, 3.4, 4.9, 5.9], "optB88-vdW": [0.42, 1.07, 2.0, 3.7, 5.0], "RPBE": [0.82, 1.42, -1.7, 0.7, 2.4], "bonds_at_the_saddle": "C–H 1.49 Å", "log10_prefactor": 13.2}, {"step": "Ir(CH2CCH2)* → Ir* + CH2CCH2*", "rev-vdW-DF2": [0.14, 0.57, 6.7, 7.7, 8.5], "r²SCAN+rVV10": [0.12, 0.61, 6.2, 7.4, 8.2], "optB88-vdW": [0.17, 0.56, 6.7, 7.8, 8.5], "RPBE": [0.26, 0.69, 5.4, 6.7, 7.6], "bonds_at_the_saddle": "Ir–C 2.68 Å", "log10_prefactor": 12.7}, {"step": "CH2CHCH2* → CH2CCH2* + H*", "rev-vdW-DF2": [-0.05, 0.4, 9.6, 10.1, 10.5], "r²SCAN+rVV10": [-0.11, 0.35, 10.1, 10.6, 10.9], "optB88-vdW": [0.02, 0.51, 8.5, 9.2, 9.7], "RPBE": [0.02, 0.49, 8.7, 9.4, 9.8], "bonds_at_the_saddle": "C–H 1.49 Å", "log10_prefactor": 13.6}, {"step": "CH2CCH2* → CH2CCH* + H*", "times": "2", "rev-vdW-DF2": [-0.16, 0.41, 9.6, 10.2, 10.6], "r²SCAN+rVV10": [-0.2, 0.37, 10.0, 10.5, 10.8], "optB88-vdW": [-0.1, 0.5, 8.6, 9.3, 9.8], "RPBE": [-0.1, 0.47, 8.9, 9.6, 10.1], "bonds_at_the_saddle": "C–H 1.45 Å", "log10_prefactor": 13.7}, {"step": "CH2CHCH* → CH2CHC* + H*", "rev-vdW-DF2": [-0.2, 0.31, 10.7, 11.1, 11.4], "r²SCAN+rVV10": [-0.25, 0.27, 11.2, 11.5, 11.8], "optB88-vdW": [-0.16, 0.38, 10.0, 10.6, 11.0], "RPBE": [-0.17, 0.35, 10.4, 10.9, 11.2], "bonds_at_the_saddle": "C–H 1.50 Å", "log10_prefactor": 13.9}, {"step": "CH2CCH* → CH2C* + CH*", "times": "2", "rev-vdW-DF2": [-0.63, 0.81, 4.8, 6.3, 7.3], "r²SCAN+rVV10": [-0.77, 0.75, 5.4, 6.8, 7.7], "optB88-vdW": [-0.58, 0.85, 4.3, 5.9, 7.0], "RPBE": [-0.63, 0.81, 4.8, 6.3, 7.3], "bonds_at_the_saddle": "C–C 2.22 Å", "log10_prefactor": 13.4}, {"step": "CH2CHC* → CHCHC* + H*", "rev-vdW-DF2": [0.11, 0.71, 6.8, 7.9, 8.7], "r²SCAN+rVV10": [0.0, 0.63, 7.6, 8.6, 9.3], "optB88-vdW": [0.18, 0.81, 5.6, 7.0, 7.9], "RPBE": [0.2, 0.8, 5.8, 7.1, 8.0], "bonds_at_the_saddle": "C–H 1.46 Å", "log10_prefactor": 14.1}, {"step": "CH2C* → CHC* + H*", "times": "2", "rev-vdW-DF2": [0.66, 1.44, -0.1, 2.3, 4.0], "r²SCAN+rVV10": [0.58, 1.46, -0.4, 2.0, 3.8], "optB88-vdW": [0.72, 1.5, -0.8, 1.7, 3.5], "RPBE": [0.75, 1.55, -1.3, 1.3, 3.1], "bonds_at_the_saddle": "C–H 1.60 Å", "log10_prefactor": 14.9}, {"step": "CHC* + CH* → CHCHC*", "times": "2", "rev-vdW-DF2": [0.0, 1.27, -0.5, 1.8, 3.4], "r²SCAN+rVV10": [0.08, 1.4, -1.9, 0.7, 2.5], "optB88-vdW": [-0.05, 1.25, -0.3, 2.0, 3.6], "RPBE": [-0.01, 1.27, -0.6, 1.8, 3.4], "bonds_at_the_saddle": "C–C 2.00 Å", "log10_prefactor": 13.0}, {"step": "2 H* → H2*", "times": "9/2", "rev-vdW-DF2": [0.96, 1.01, 4.0, 6.0, 7.3], "r²SCAN+rVV10": [1.18, 1.19, 2.2, 4.4, 6.0], "optB88-vdW": [0.88, 0.95, 4.7, 6.5, 7.8], "RPBE": [0.77, 0.93, 4.9, 6.7, 7.9], "bonds_at_the_saddle": "H–H 0.76 Å", "log10_prefactor": 14.9}, {"step": "H2* → H2(g)", "times": "9/2", "rev-vdW-DF2": [0.05, 0.05, 11.1, 11.0, 11.0], "r²SCAN+rVV10": [0.06, 0.06, 11.0, 10.9, 10.9], "optB88-vdW": [0.06, 0.06, 11.0, 10.9, 10.9], "RPBE": [-0.02, 0.0, 11.8, 11.6, 11.5], "log10_prefactor": 11.4}, {"step": "Ir* → Ir(s)", "reaction_energy_eV": {"rev-vdW-DF2": -1.83, "r²SCAN+rVV10": -1.93, "optB88-vdW": -1.73, "RPBE": -1.72}}]}, {"dose": "HI", "sum": "3 CHCHC* + 9 HI(g) → 3 C2H4(g) + 3 CH* + 9 I*", "steps": [{"step": "HI(g) → HI*", "times": "9", "rev-vdW-DF2": [-0.71, 0.0, 4.9, 4.8, 4.8], "r²SCAN+rVV10": [-0.86, 0.0, 4.9, 4.8, 4.8], "optB88-vdW": [-0.7, 0.0, 4.9, 4.8, 4.8], "RPBE": [-0.08, 0.0, 3.7, 3.7, 3.8]}, {"step": "HI* → H* + I*, with no saddle by assumption", "times": "9", "note": "Many starts of HI* fell apart as they relaxed on the learned potential PET-MAD, so the simulation lets it split and rejoin with no saddle, beside any path that has one. DFT didn't test that.", "reaction_energy_eV": {"rev-vdW-DF2": -1.79, "r²SCAN+rVV10": -2.01, "optB88-vdW": -1.71, "RPBE": -1.63}}, {"step": "CHCHC* + H* → CH2CHC*", "times": "3", "rev-vdW-DF2": [-0.11, 0.59, 6.6, 7.7, 8.4], "r²SCAN+rVV10": [0.0, 0.63, 6.2, 7.4, 8.2], "optB88-vdW": [-0.18, 0.63, 6.2, 7.3, 8.2], "RPBE": [-0.2, 0.6, 6.5, 7.6, 8.4], "bonds_at_the_saddle": "C–H 1.46 Å", "log10_prefactor": 12.9}, {"step": "CH2CHC* + H* → CH2CHCH*", "times": "3", "rev-vdW-DF2": [0.2, 0.51, 7.6, 8.5, 9.2], "r²SCAN+rVV10": [0.25, 0.52, 7.5, 8.5, 9.1], "optB88-vdW": [0.16, 0.54, 7.3, 8.3, 9.0], "RPBE": [0.17, 0.51, 7.6, 8.5, 9.2], "bonds_at_the_saddle": "C–H 1.50 Å", "log10_prefactor": 13.0}, {"step": "CH2CHCH* + H* → CH2CHCH2*", "times": "3", "rev-vdW-DF2": [0.1, 0.58, 6.6, 7.7, 8.5], "r²SCAN+rVV10": [0.18, 0.61, 6.3, 7.4, 8.2], "optB88-vdW": [0.02, 0.6, 6.3, 7.5, 8.3], "RPBE": [0.01, 0.58, 6.6, 7.7, 8.4], "bonds_at_the_saddle": "C–H 1.47 Å", "log10_prefactor": 12.8}, {"step": "CH2CHCH2* → CH2CCH2* + H*", "times": "3", "values": "as above"}, {"step": "CH2CCH2* → CH2CCH* + H*", "times": "3", "values": "as above"}, {"step": "CH2CCH* → CH2C* + CH*", "times": "3", "values": "as above"}, {"step": "CH2C* + H* → CH2CH*", "times": "3", "rev-vdW-DF2": [0.45, 0.62, 6.2, 7.3, 8.1], "r²SCAN+rVV10": [0.6, 0.64, 5.5, 6.8, 7.7], "optB88-vdW": [0.39, 0.65, 6.0, 7.1, 8.0], "RPBE": [0.42, 0.62, 6.3, 7.4, 8.2], "bonds_at_the_saddle": "C–H 1.39 Å", "log10_prefactor": 12.8}, {"step": "CH2CH* + H* → C2H4*", "times": "3", "rev-vdW-DF2": [0.17, 0.45, 8.0, 8.8, 9.4], "r²SCAN+rVV10": [0.25, 0.45, 8.0, 8.8, 9.4], "optB88-vdW": [0.08, 0.48, 7.6, 8.5, 9.2], "RPBE": [0.06, 0.45, 8.0, 8.8, 9.4], "bonds_at_the_saddle": "C–H 1.48 Å", "log10_prefactor": 12.7}, {"step": "C2H4* → C2H4(g)", "times": "3", "rev-vdW-DF2": [1.39, 1.39, 2.7, 5.1, 6.8], "r²SCAN+rVV10": [1.6, 1.6, 0.4, 3.2, 5.2], "optB88-vdW": [1.35, 1.35, 3.1, 5.5, 7.1], "RPBE": [0.61, 0.61, 11.0, 12.0, 12.7], "log10_prefactor": 17.3}]}, {"dose": "H2", "sum": "9 H2(g) + 3 CH* + 9 I* → 3 CH4(g) + 9 HI(g)", "steps": [{"step": "H2(g) → H2*", "times": "9", "rev-vdW-DF2": [-0.05, 0.0, 5.8, 5.7, 5.7], "r²SCAN+rVV10": [-0.06, 0.0, 5.8, 5.7, 5.7], "optB88-vdW": [-0.06, 0.0, 5.8, 5.7, 5.7], "RPBE": [0.02, 0.02, 5.8, 5.7, 5.7]}, {"step": "H2* → 2 H*", "times": "9", "rev-vdW-DF2": [-0.96, 0.06, 10.7, 10.8, 10.9], "r²SCAN+rVV10": [-1.18, 0.0, 11.3, 11.3, 11.3], "optB88-vdW": [-0.88, 0.07, 10.6, 10.7, 10.8], "RPBE": [-0.77, 0.16, 9.6, 9.9, 10.1], "bonds_at_the_saddle": "H–H 0.76 Å", "log10_prefactor": 11.3}, {"step": "CH* + H* → CH2*", "times": "3", "rev-vdW-DF2": [0.74, 0.82, 3.5, 5.1, 6.3], "r²SCAN+rVV10": [0.85, 0.91, 2.5, 4.3, 5.6], "optB88-vdW": [0.67, 0.78, 3.9, 5.5, 6.5], "RPBE": [0.67, 0.77, 4.0, 5.5, 6.6], "bonds_at_the_saddle": "C–H 1.13 Å", "log10_prefactor": 12.3}, {"step": "CH2* + H* → CH3*", "times": "3", "rev-vdW-DF2": [0.09, 0.4, 8.4, 9.2, 9.7], "r²SCAN+rVV10": [0.17, 0.41, 8.4, 9.1, 9.7], "optB88-vdW": [0.0, 0.43, 8.1, 8.9, 9.5], "RPBE": [-0.06, 0.39, 8.6, 9.3, 9.8], "bonds_at_the_saddle": "C–H 1.51 Å", "log10_prefactor": 12.7}, {"step": "CH3* + H* → CH4*", "times": "3", "rev-vdW-DF2": [0.13, 0.71, 5.5, 6.8, 7.7], "r²SCAN+rVV10": [0.25, 0.75, 5.1, 6.5, 7.4], "optB88-vdW": [0.08, 0.77, 4.9, 6.3, 7.3], "RPBE": [-0.22, 0.69, 5.7, 7.0, 7.9], "bonds_at_the_saddle": "C–H 1.51 Å", "log10_prefactor": 13.0}, {"step": "CH4* → CH4(g)", "times": "3", "rev-vdW-DF2": [0.14, 0.14, 11.4, 11.5, 11.5], "r²SCAN+rVV10": [0.19, 0.19, 10.9, 11.0, 11.1], "optB88-vdW": [0.18, 0.18, 11.0, 11.1, 11.2], "RPBE": [-0.09, 0.0, 13.0, 13.1, 13.1], "log10_prefactor": 12.7}, {"step": "H* + I* → HI*, with no saddle by assumption", "times": "9", "note": "Many starts of HI* fell apart as they relaxed on the learned potential PET-MAD, so the simulation lets it split and rejoin with no saddle, beside any path that has one. DFT didn't test that.", "reaction_energy_eV": {"rev-vdW-DF2": 1.79, "r²SCAN+rVV10": 2.01, "optB88-vdW": 1.71, "RPBE": 1.63}}, {"step": "HI* → HI(g)", "times": "9", "rev-vdW-DF2": [0.71, 0.71, 7.5, 8.7, 9.5], "r²SCAN+rVV10": [0.86, 0.86, 5.9, 7.3, 8.3], "optB88-vdW": [0.7, 0.7, 7.6, 8.8, 9.5], "RPBE": [0.08, 0.08, 13.0, 13.1, 13.1], "log10_prefactor": 14.9}]}]}, "competing_reactions": {"fastest_steps_of_each_reactant_and_ligand": {"Ir(CH2CHCH2)3*": [{"step": "Ir(CH2CHCH2)3* → Ir(CH2CHCH2)2* + CH2CHCH2*", "values": "as above"}, {"step": "Ir(CH2CHCH2)3* → Ir(CH2CHCH2)2(CH2CCH2)* + H*", "rev-vdW-DF2": [-2.81, 0.48, 9.4, 10.1, 10.7], "r²SCAN+rVV10": [-3.15, 0.42, 10.0, 10.6, 11.1], "optB88-vdW": [-2.63, 0.5, 9.1, 9.9, 10.5], "RPBE": [-1.61, 0.49, 9.2, 10.0, 10.5], "bonds_at_the_saddle": "C–H 1.83 Å", "log10_prefactor": 14.3}, {"step": "Ir(CH2CHCH2)3* → Ir(CH2CHCH2)2(CH2CHCH)* + H*", "rev-vdW-DF2": [-2.65, 0.33, 9.6, 10.1, 10.5], "r²SCAN+rVV10": [-3.02, 0.24, 10.6, 10.9, 11.2], "optB88-vdW": [-2.44, 0.4, 8.8, 9.5, 10.0], "RPBE": [-1.4, 0.85, 4.1, 5.6, 6.6], "bonds_at_the_saddle": "C–H 1.40 Å", "log10_prefactor": 13.0}, {"step": "Ir(CH2CHCH2)3* → Ir(CH2CHCH2)3(g)", "rev-vdW-DF2": [1.47, 1.47, 2.5, 5.2, 7.1], "r²SCAN+rVV10": [1.8, 1.8, -1.0, 2.3, 4.6], "optB88-vdW": [1.54, 1.54, 1.8, 4.6, 6.6], "RPBE": [-0.05, 0.0, 13.0, 13.1, 13.1], "log10_prefactor": 18.1}], "HI*": [{"step": "HI* → H* + I*, with no saddle by assumption", "values": "as above"}, {"step": "HI* → HI(g)", "values": "as above"}], "H2*": [{"step": "H2* → H2(g)", "values": "as above"}, {"step": "H2* → 2 H*", "values": "as above"}], "CH2CHCH2*": [{"step": "CH2CHCH2* → CH2CCH2* + H*", "values": "as above"}, {"step": "CH2CHCH2* → CH2CHCH* + H*", "rev-vdW-DF2": [-0.1, 0.47, 8.6, 9.2, 9.7], "r²SCAN+rVV10": [-0.18, 0.43, 9.0, 9.6, 10.0], "optB88-vdW": [-0.02, 0.59, 7.3, 8.2, 8.8], "RPBE": [-0.01, 0.57, 7.5, 8.3, 8.9], "bonds_at_the_saddle": "C–H 1.47 Å", "log10_prefactor": 13.3}]}, "the_precursor_alone": {"about": "One dose and purge of the precursor on the clean face at 400 °C, in rev-vdW-DF2's simulation.", "gases_given_off_less_taken_up_per_nm2": {"H2(g)": 6.5, "Ir(CH2CHCH2)3(g)": -1.4, "C2H2(g)": 1.1}, "left_on_each_nm2": {"CHCHC*": 2.8, "C*": 0.86, "CH*": 0.49, "C2*": 0.38, "CHC*": 0.086}, "one_of_its_routes": "Ir(CH2CHCH2)3(g) → Ir(s) + 3 CHCHC* + 9/2 H2(g)", "steps": [{"step": "Ir(CH2CHCH2)3(g) → Ir(CH2CHCH2)3*", "values": "as above"}, {"step": "Ir(CH2CHCH2)3* → Ir(CH2CHCH2)2* + CH2CHCH2*", "values": "as above"}, {"step": "Ir(CH2CHCH2)2* → Ir(CH2CHCH2)(CH2CHCH)* + H*", "values": "as above"}, {"step": "Ir(CH2CHCH2)(CH2CHCH)* → Ir(CH2CHCH2)* + CH2CHCH*", "values": "as above"}, {"step": "Ir(CH2CHCH2)* → Ir(CH2CHCH)* + H*", "rev-vdW-DF2": [0.27, 0.88, 4.0, 5.5, 6.5], "r²SCAN+rVV10": [0.2, 0.84, 4.5, 5.8, 6.8], "optB88-vdW": [0.33, 0.98, 3.0, 4.6, 5.7], "RPBE": [0.59, 1.18, 0.8, 2.8, 4.2], "bonds_at_the_saddle": "C–H 1.45 Å", "log10_prefactor": 13.2}, {"step": "Ir(CH2CHCH)* → Ir* + CH2CHCH*", "rev-vdW-DF2": [0.17, 0.84, 3.4, 4.9, 6.0], "r²SCAN+rVV10": [0.16, 0.88, 3.0, 4.6, 5.7], "optB88-vdW": [0.22, 0.88, 3.0, 4.6, 5.7], "RPBE": [0.46, 1.17, 0.0, 2.1, 3.6], "bonds_at_the_saddle": "Ir–C 2.78 Å", "log10_prefactor": 12.3}, {"step": "CH2CHCH2* → CH2CCH2* + H*", "values": "as above"}, {"step": "CH2CCH2* → CH2CCH* + H*", "values": "as above"}, {"step": "CH2CHCH* → CH2CHC* + H*", "times": "2", "values": "as above"}, {"step": "CH2CCH* → CH2C* + CH*", "values": "as above"}, {"step": "CH2CHC* → CHCHC* + H*", "times": "2", "values": "as above"}, {"step": "CH2C* → CHC* + H*", "values": "as above"}, {"step": "CHC* + CH* → CHCHC*", "values": "as above"}, {"step": "2 H* → H2*", "times": "9/2", "values": "as above"}, {"step": "H2* → H2(g)", "times": "9/2", "values": "as above"}, {"step": "Ir* → Ir(s)", "values": "as above"}]}, "by_thermodynamics": {"about": "Each reactant's most favourable overall reaction by itself or with the film, whatever its rate, among the calculated solids and this network's gases, by rev-vdW-DF2's free energy at 300 °C.", "Ir(CH2CHCH2)3": {"reaction": "Ir(CH2CHCH2)3(g) → Ir(s) + 21/4 C(s) + 15/4 CH4(g)", "electronic energy, and free energy at 200, 300 and 400 °C with each gas at 1 bar, in eV": {"rev-vdW-DF2": [-5.59, -7.32, -7.64, -7.96], "r²SCAN+rVV10": [-5.74, -7.47, -7.79, -8.11], "optB88-vdW": [-5.63, -7.36, -7.69, -8.0], "RPBE": [-5.03, -6.76, -7.09, -7.4]}, "agreement": "The functionals agree on the sign at 300 °C, where they differ by up to 0.70 eV, or 9% of its mean size."}, "HI": "none", "H2": "none"}, "decomposition_in_the_gas": {"method": "Single points in Gaussian bases in our DFT code, on PBE0-D3(BJ) structures, for the single steps that a search with the learned potential OrbMol-v2 found likeliest. Saddles have transition-state theory's rates, and bonds that break without one a ceiling, from rejoining at every collision. The rates are for 10 Pa of the vapour in 100 Pa of N2, and are forward ones alone, so less is lost where the products rejoin. Surfaces, chains and routes of several steps aren't counted, and can be far faster. Against 5 measured rates of silanes' and aluminium alkyls' eliminations at high pressure, the rates were off by a mean factor of 18.1 in ωB97M-V, 19.8 in PBE0-D3(BJ) and 86.0 in r²SCAN-D4. As free-energy barriers, in ωB97M-V, 8 differences between them of over 0.2 eV (0.68 on average) were 29% off, and 100% had the right sign. So ωB97M-V missed our pass mark (tenfold, with differences under 50% off and 85% right in sign). No transition metal's rate was checked, nor the slowing at low pressure. These rates aren't in the simulation.", "Ir(CH2CHCH2)3": {"no_result": "It isn't given here."}, "HI": {"fastest_at_400_°C": "HI → H + I", "log10 of a ceiling on the calculated channels' forward rate per second at 200, 300 and 400 °C": {"ωB97M-V": [-24.1, -18.8, -15.0], "PBE0-D3(BJ)": [-24.3, -18.9, -15.1], "r²SCAN-D4": [-24.6, -19.2, -15.3], "ωB97M(2)": [-24.9, -19.4, -15.6], "CCSD(T)": [-25.1, -19.6, -15.7]}}, "H2": {"fastest_at_400_°C": "H2 → 2 H", "log10 of a ceiling on the calculated channels' forward rate per second at 200, 300 and 400 °C": {"ωB97M-V": [-39.8, -31.6, -25.8], "PBE0-D3(BJ)": [-38.0, -30.1, -24.5], "r²SCAN-D4": [-39.4, -31.3, -25.6], "ωB97M(2)": [-39.8, -31.6, -25.8], "CCSD(T)": [-40.2, -31.9, -26.1]}}}}, "simulated_growth": {"about": "Simulated every 25 °C. Growth is the metal's atoms a nm² in the last cycle, and counts from 0.15. It's unlimited, as in chemical vapour deposition, if it's over 30 or if a dose of the precursor by itself still deposits over a quarter as much after 200 to 1,900 s of it, on the shared steps, which lack any traps or routes that this cycle's add. That deposit may then still be changing, by tenfold or more. What one reactant deposits otherwise is named at about that share, and etching is a net loss of the metal. Such rates assume an endless supply of gas. Self-limited growth needn't be saturated, since the cycle may clear the residues that stop a reactant by itself. A window is where growth is self-limited, the metal's share of the deposit is within 9 at.% of the film's, the precursor doesn't go on depositing with its residues, and no foreign solid is named. One is named only if it's favoured at the end of every dose (in unlimited growth, of the precursor's), among the elements and the incomplete set of compounds, nearly all binary, that were calculated. The face also has to hold over one atom a nm² of each of its foreign elements, even if only in whole ligands, so a solid may be favoured within a window too. Of several, the one that gains most for each of its atoms is named, though another may be more stable. Wherever growth passed those tests as self-limited, up to five cycles were also run with the precursor's dose 100 times as long, and likewise with that of any co-reactant with Al or Zn. The precursor's part of a deposit is its metal, and that co-reactant's is all the rest. Unless that part was then under 4.5 atoms a nm², or under 7.5 times the usual growth, whole runs followed with the dose 10 and 100 times as long, and one that swings gives its mean. A rise from one length to the next is steep if each usual dose's length adds over 0.15 atoms a nm², and over a quarter of the usual growth. Growth doesn't count as self-limited where that part passes 45 atoms a nm² (80 for the precursor on a metal, with a co-reactant of Si or B, or with one of Al or Zn where the precursor alone deposits under 0.15) with or after a steep rise, even if it then levels off. Where the hundredfold dose gave under 45, but over 13.5 and over 22.5 times the usual growth, a dose 1,000 times as long was run too, which counts only if its own rise is steep. All those runs start from the clean face, which a longer dose can poison sooner, so a rise can be missed. The amounts are given up to 400 °C, and not for the further runs. All four functionals put every checked deposition from a halide, a carbonyl or RuO4 too far uphill, by about half of its enthalpy's mean size, so a lack of growth, or etching, may be false even where they agree.", "doubt": "As the precursor lands, a ligand already lets go of much of its hold on the metal, so its binding includes that, and its first barriers aren't those of the whole molecule. Whether a search finds such a form is partly chance, and can make similar precursors' binding differ by over 2 eV. The precursor's carbon has no sink in the model's main runs, so any that stays shuts the face, and limits the growth by assumption. A lack of deposition by the precursor alone, or a window's upper end, is therefore no sign that it's stable. In the other limit, if its carbon can also become graphite with no barrier, which may be too easy, the precursor alone first goes on depositing at 200 °C in rev-vdW-DF2. Only bare C atoms and chains become graphite, so any other fragments can jam the face, and delay that by over 100 K. Whether rev-vdW-DF2 has a window rests on which adsorbates are assumed to crowd each other.", "rev-vdW-DF2": {"outcomes": {"50 °C": "no growth of Ir", "75 to 400 °C": "self-limited growth, with solid C favoured", "425 to 650 °C": "unlimited growth, with solid C favoured"}, "°C": [100, 150, 200, 250, 300, 350, 400], "Ir in a cycle": [0.41, 0.51, 0.82, 0.9, 1.0, 1.1, 1.2], "Ir from the precursor alone, with no sink for its carbon": [0, 0, 0.0084, 0.017, 0.035, 0.084, 0.23], "Ir from the precursor alone, if its residues can form solids, and its carbon graphite, with no barrier": [0, 0, 2.0, 4.4, 37, 570, 6700], "atoms a nm² in a cycle with longer doses of Ir(CH2CHCH2)3": {"350 °C": {"times as long": [1, 10, 100], "Ir": [1.1, 1.8, 8.4]}, "375 °C": {"times as long": [1, 10, 100], "Ir": [1.1, 2.2, 13]}, "400 °C": {"times as long": [1, 10, 100], "Ir": [1.2, 2.9, 19]}}, "earlier_cycles_that_did_grow_where_the_last_doesn't,_if_ten_or_more": {"50 °C": 21}, "C left in broken ligands by its first dose": [9.0, 12, 12, 12, 12, 11, 10], "at_50_°C_where_the_cycles_give_no_growth": {"left_on_each_nm2": {"I*": 6.6, "H*": 3.0, "Ir(CH2CHCH2)(CH2CCH2)*": 1.6, "CH3C*": 1.4}, "most_limiting_step": "Ir(CH2CHCH2)* → Ir* + CH2CHCH2*, in the dose and purge of H2. Its barrier on the bare face is 1.07 eV. Made ten times faster both ways, it raises the growth a few cycles later from 0.002 to 0.014, the most of 12 tried that pile up no residue. Over the last 20 of 200 more cycles the mean growth is 0.039 with that haste, and 0.002 without. It makes a bare adatom, which real growth may not need."}}, "r²SCAN+rVV10": {"outcomes": {"50 to 75 °C": "no growth of Ir", "100 to 300 °C": "self-limited growth", "325 to 650 °C": "unlimited growth, with solid C favoured"}, "°C": [100, 150, 200, 250, 300, 350, 400], "Ir in a cycle": [0.84, 1.3, 1.3, 1.4, 1.7, 1.9, 2.2], "Ir from the precursor alone, with no sink for its carbon": [0.028, 0, 0, 0.026, 0.2, 0.69, 1.1], "Ir from the precursor alone, if its residues can form solids, and its carbon graphite, with no barrier": [0.028, 0, 0, 1.7, 4.9, 49, 570], "atoms a nm² in a cycle with longer doses of Ir(CH2CHCH2)3": {"300 °C": {"times as long": [1, 10, 100], "Ir": [1.7, 3.4, 20]}}, "C left in broken ligands by its first dose": [8.7, 12, 13, 12, 12, 12, 12], "at_75_°C_where_the_cycles_give_no_growth": {"left_on_each_nm2": {"H*": 7.4, "I*": 6.8, "Ir(CH2CHCH2)(CH2CCH2)*": 1.5, "CH3C*": 0.94}, "most_limiting_step": "Ir(CH2CHCH2)* → Ir* + CH2CHCH2*, in the dose and purge of H2. Its barrier on the bare face is 1.11 eV. Made ten times faster both ways, it raises the growth a few cycles later from 0.0093 to 0.028, the most of 15 tried that pile up no residue. Over the last 20 of 200 more cycles the mean growth is 0.027 with that haste, and 0.0093 without. It makes a bare adatom, which real growth may not need."}}, "optB88-vdW": {"outcomes": {"50 °C": "no growth of Ir", "75 °C": "no growth of Ir, with solid C favoured", "100 to 375 °C": "self-limited growth, with solid C favoured", "400 to 650 °C": "unlimited growth, with solid C favoured"}, "°C": [100, 150, 200, 250, 300, 350, 400], "Ir in a cycle": [0.29, 0.26, 0.68, 0.92, 1.0, 1.2, 1.5], "Ir from the precursor alone, with no sink for its carbon": [0, 0, 0, 0.0094, 0.035, 0.14, 0.59], "Ir from the precursor alone, if its residues can form solids, and its carbon graphite, with no barrier": [0, 0.0062, 0.85, 4.1, 30, 450, 5000], "atoms a nm² in a cycle with longer doses of Ir(CH2CHCH2)3": {"350 °C": {"times as long": [1, 10, 100], "Ir": [1.2, 2.2, 12]}, "375 °C": {"times as long": [1, 10, 100], "Ir": [1.3, 3.3, 24]}}, "still_changing_in_the_last_cycle": "75 °C", "earlier_cycles_that_did_grow_where_the_last_doesn't,_if_ten_or_more": {"75 °C": 45}, "C left in broken ligands by its first dose": [8.8, 12, 12, 12, 12, 11, 9.3], "at_75_°C_where_the_cycles_give_no_growth": {"left_on_each_nm2": {"I*": 5.2, "CH3C*": 4.0, "Ir(CH2CHCH2)*": 0.63, "CHCHC*": 0.56}, "most_limiting_step": "None was confirmed. Making Ir(CH2CHCH2)* → Ir(CH2CCH2)* + H* ten times faster both ways raises the growth a few cycles later from 0.11 to 0.22, the most of 19 tried that pile up no residue, but that gain fades. Over the last 20 of 200 more cycles the mean growth is 0.089 with that haste, and 0.063 without. No other step was followed so long."}}, "RPBE": {"outcomes": {"50 to 650 °C": "no growth of Ir"}, "°C": [100, 150, 200, 250, 300, 350, 400], "Ir in a cycle": [0, 0, 0, 0, 0, 0, 0], "Ir from the precursor alone, with no sink for its carbon": [0, 0, 0, 0, 0, 0, 0], "Ir from the precursor alone, if its residues can form solids, and its carbon graphite, with no barrier": [0, 0, 0, 0, 0, 0, 0], "C left in broken ligands by its first dose": [0, 0, 0, 0, 0, 0.0058, 0.012], "at_400_°C_where_the_cycles_give_no_growth": {"left_on_each_nm2": {"C*": 0.37}}}, "rev-vdW-DF2, if every adsorbate crowds every other": {"50 to 175 °C": "no growth of Ir", "200 to 375 °C": "self-limited growth", "400 to 650 °C": "unlimited growth, with solid C favoured"}, "rev-vdW-DF2, if a metal atom can join or leave the film with one halogen, as at a kink": {"50 °C": "no growth of Ir", "75 to 400 °C": "self-limited growth, with solid C favoured", "425 to 650 °C": "unlimited growth, with solid C favoured"}}, "one_simulated_cycle": {"about": "Cycle 4 of rev-vdW-DF2's simulation at 250 °C, on each nm². Only the largest amounts are given.", "doses": [{"dose": "Ir(CH2CHCH2)3", "gases_given_off_less_taken_up": {"H2(g)": 3.7, "Ir(CH2CHCH2)3(g)": -0.9}, "left_after_its_purge": {"I*": 4.4, "CHCHC*": 3.3, "CH*": 1.3}}, {"dose": "HI", "gases_given_off_less_taken_up": {"HI(g)": -140000, "I2(g)": 72000, "H2(g)": 72000, "C2H4(g)": 1.8, "I(g)": 0.11, "CH4(g)": 0.045}, "left_after_its_purge": {"I*": 6.8, "CH*": 4.6, "CHCHC*": 0.9, "C*": 0.42}}, {"dose": "H2", "gases_given_off_less_taken_up": {"H2(g)": -7.7, "CH4(g)": 4.3, "HI(g)": 2.4, "C2H4(g)": 0.14}, "left_after_its_purge": {"I*": 4.4, "CH*": 1.8, "C*": 1.4}}]}, "simulated_window_up_to_400_°C": {"rev-vdW-DF2": "none", "r²SCAN+rVV10": "100 to 300 °C", "optB88-vdW": "none", "RPBE": "none", "agreement": "The functionals disagree on whether there is one.", "rev-vdW-DF2, if every adsorbate crowds every other": "200 to 375 °C", "rev-vdW-DF2, if a metal atom can join or leave the film with one halogen, as at a kink": "none", "what the precursor's own deposition leaves of each window if its carbon can also become graphite with no barrier": {"r²SCAN+rVV10": "100 to 225 °C"}, "self-limited growth, without the window's other conditions": {"rev-vdW-DF2": "75 to 400 °C", "r²SCAN+rVV10": "100 to 300 °C", "optB88-vdW": "100 to 375 °C", "RPBE": "none"}}}